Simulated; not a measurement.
{"formula": "WFePt2", "space_group": "Pmmm", "property": "magnetic ground state among collinear orders", "method": {"name": "r²SCAN", "program": "dft", "known_error": "On metals of V to Ni other than oxides and halides in our tests, it told rightly whether a magnet has a net moment or is an antiferromagnet in 82 of 96, made strong magnets' net moments 14% too large on average, and gave moments to 13 of 22 that have no magnetic order. Its competing phases and elements may have used any of our builds. Put on one zero, their energies agreed within 0.13 meV per atom in nine of ten, but about one magnetic run in fifty ended in another state."}, "notes": ["The moments are spins alone, and a site's is that within a sphere whose radius is about 0.4 of its atom's shortest bond.", "The values with spin–orbit coupling rest on a further run, with no atom moved and the spins started along c. All the others leave it out.", "r²SCAN puts the magnetic metals Cr, Fe and Co too low in energy beside many of their compounds, so one that has been made can seem unstable, most of all where that element is among its competing phases.", "Plain r²SCAN's moments in the antiferromagnetic metals that we tested were about right where the measured ones are large, but 1 to 2 μB too high where those are about 2 μB or less. Plain r²SCAN also gives moments, small or large, to many metals that have no magnetic order."], "caution": "Some of these results are doubtful; see the notes after them.", "values": {"magnetic_order": "antiferromagnetic", "kind_of_order_is_decided_in_this_method": true, "net_moment_μB_per_formula_unit": 0.0, "site_moments_μB": {"Fe": [3.15, -3.15], "Pt": [0.12, -0.12]}, "with_spin_orbit": {"sizes_of_spin_moments_μB": {"Fe": 3.14}}, "without_it_on_the_same_k_points": {"sizes_of_spin_moments_μB": {"Fe": 3.14}}, "list_of_orders": [{"order": "the ground state's order (spins opposed in none of the Fe–Fe pairs at 2.73 Å, none at 3.95 Å and all at 5.41 Å)", "energy_meV_per_magnetic_atom": -37}, {"order": "parallel spins", "energy_meV_per_magnetic_atom": 0}, {"order": "spins opposed in half of the Fe–Fe pairs at 2.73 Å, all at 3.95 Å and all at 5.41 Å", "energy_meV_per_magnetic_atom": 55}, {"order": "spins opposed in all of the Fe–Fe pairs at 2.73 Å, all at 3.95 Å and none at 5.41 Å", "energy_meV_per_magnetic_atom": 64}]}, "structure": {"cell": {"a": 2.736, "b": 3.949, "c": 5.399}, "sites": [["W", "1a", 0, 0, 0], ["Fe", "1c", 0, 0, 0.5], ["Pt", "2t", 0.5, 0.5, 0.251]], "relaxed_in": "r²SCAN", "starting_structure": "a calculated one from the Alexandria database"}, "ground_state": {"method": "r²SCAN", "program": "dft", "energy_above_hull_meV_per_atom": 60}, "notes_on_the_results": {"notes": ["By their coarse meshes of k-points, the list's energies can be several meV off.", "Spins are parallel out to 4.80 Å, and opposed in all of the Fe–Fe pairs at 5.40 Å and in none at 5.47 Å. The spins form alternating (001) layers, 5.4 Å apart.", "This is the lowest state found from 11 collinear starts. The list's distances and energies, per Fe, are from rougher runs with fewer k-points, on the structure relaxed from parallel spins. With the two compared states relaxed and with the full k-points, this state lies 34 meV per Fe below parallel spins. The list leaves out further states, from +67 up."]}}